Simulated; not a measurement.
{"formula": "Pt12Cu3Ga", "space_group": "P4/mmm", "property": "plasma frequency and Fermi velocity", "method": {"name": "r²SCAN", "program": "The DFT code and BoltzTraP2 26.3.1", "known_error": "In our tests on 28 metals, its plasma frequencies missed the measured ones by 13% in the median and were mostly too high, most of all in the magnets Fe and FeSn, at 1.7 and 2.6 times the measured."}, "notes": ["BoltzTraP2 interpolated the bands from 3900 irreducible k-points. The sums over the Fermi surface are at 300 K, without spin–orbit coupling. The plasma frequency is Drude's, unscreened. All electrons are taken to have one mean free path λ, which isn't calculated. Correlations that make electrons heavier are left out."], "structure": {"cell": {"a": 3.877, "c": 15.487}, "sites": [["Pt", "1a", 0, 0, 0], ["Pt", "1b", 0, 0, 0.5], ["Pt", "2g", 0, 0, 0.2488], ["Pt", "4i", 0, 0.5, 0.1242], ["Pt", "4i", 0, 0.5, 0.3735], ["Cu", "1c", 0.5, 0.5, 0], ["Cu", "2h", 0.5, 0.5, 0.2483], ["Ga", "1d", 0.5, 0.5, 0.5]], "relaxed_in": "r²SCAN", "starting_structure": "a calculated one from the Alexandria database"}, "values": {"plasma_frequency_eV": 4.94, "rms_fermi_velocity_1e5_m_per_s": 4.01, "resistivity_times_mean_free_path_1e-16_ohm_m2": 9.12, "lowest_plasma_frequency_eV": 4.74, "highest_plasma_frequency_eV": 5.04, "resistivity_times_mean_free_path_along_best_axis_1e-16_ohm_m2": 8.6, "resistivity_times_mean_free_path_along_worst_axis_1e-16_ohm_m2": 10.4}, "ground_state": {"method": "r²SCAN", "program": "dft", "energy_above_hull_meV_per_atom": 19, "magnetic_order": "none"}, "notes_on_the_results": {"notes": ["The plasma frequency is 5.04 eV in the ab plane and 4.74 along c, with a root mean square of 4.94. On their own k-mesh, these sums have 0.85 states per eV and atom at the Fermi level.", "The resistivity times λ is 8.60 × 10⁻¹⁶ Ω m² in the ab plane and 10.4 along c, with a harmonic mean of 9.12."]}, "run_times": {"this_property": ["r²SCAN single point with band energies, 18 runs (16 atoms, 196 k-points): from 13 s (bands at 44 k-points) to 76 s (bands at 650 k-points) on 16 vCPUs (Intel Xeon), summing to 13 min.", "BoltzTraP2, band interpolation and Boltzmann transport, 5 runs (16 atoms, 12 bands): from 3 s (44 irreducible k-points) to 21 s (1,467 irreducible k-points) on 4 vCPUs (AMD EPYC), summing to 43 s.", "BoltzTraP2, band interpolation and Boltzmann transport (16 atoms, 12 bands, 3,900 irreducible k-points): 70 s on 32 vCPUs (AMD EPYC).", "Together these used 4.3 vCPU-hours."]}}